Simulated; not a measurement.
{"formula": "Tb3ReO7", "space_group": "Amm2", "property": "lattice thermal conductivity", "of": {"temperature_K": 300}, "method": {"name": "the phonons' Boltzmann equation with three-phonon, four-phonon and isotope scattering but none by spins, and wave-like tunnelling between branches, on forces from r²SCAN", "program": "Our DFT code, phono3py 4.13 and FourPhonon 1.3, with our own scripts for the force constants", "known_error": "In our test of r²SCAN near 300 K on 44 crystals that are bonded in three dimensions, it lay typically 13% above single crystals' measured values and 50% above polycrystals', and one in ten was off by a factor of 2. None of those was a metal or a magnet, or held hydrogen."}, "notes": ["The conductivity is a mean over directions, for the perfect lattice as it is at 0 K, whether or not that survives to this temperature.", "The force constants were fitted to the forces in 36 randomly displaced supercells, with Born charges found by perturbation theory in our DFT code with PBEsol+U, on the crystal as relaxed in that, with a U of 2.5 eV on Re.", "The strongest bonds set the cubic forces' share, which says little of a loosely held atom.", "The carriers' medians are weighted by the heat that each mode carries, and that of the free path needn't be the product of the other two. These medians follow whichever modes still carry the heat, so more scattering can raise them.", "Branches are counted from the lowest at each wavevector.", "The phonons' mesh has 250 wavevectors, and a listed mode's share of the heat is that of all its equivalent wavevectors together. The modes nearest Γ also stand for the longer waves that the mesh misses, so their shares, and those of the lowest frequencies, depend on the mesh.", "Tunnelling between branches is in the conductivity, and is left out of the shares of the heat and of the medians.", "The 4f levels of Tb, which scatter phonons and hold heat in a real crystal, are left out.", "An element's sites are numbered in the order in which the structure lists them.", "The heat capacity and the diffusivity too are the vibrations' alone.", "Wavevectors q are in the reciprocal axes of the conventional cell.", "Our tests of these vibrations against measurement had no crystal with a partly filled 4f shell in the core.", "The values leave out spin–orbit coupling.", "The remaining notes are on the crystal's structure and ground state.", "Tb is calculated as trivalent, with its 4f electrons held in the core, so their moment and levels are left out. Its PAW file is pslibrary's, regenerated with an added f projector that was set by agreement with VASP.", "Tb's filled 4f level can really lie above the anions' bands, and narrow the gap greatly.", "r²SCAN can choose the wrong magnetic order, or give one to a crystal that really has none."], "caution": "The crystal's structure or ground state is in some doubt; see the notes after the results.", "values": {"conductivity_W_per_m_K": 3.0, "conductivity_by_axis_W_per_m_K": {"a": 3.4, "b": 2.9, "c": 2.8}, "isotopically_pure_conductivity_W_per_m_K": 3.0, "conductivity_in_100_nm_grains_W_per_m_K": 2.3, "conductivity_by_axis_within_one_100_nm_grain_W_per_m_K": {"a": 2.6, "b": 2.1, "c": 2.2}, "frequency_below_which_heat_is_carried_in_100_nm_grains_cm-1": {"50%": 59, "90%": 210}, "percent_of_heat_by_the_lowest_three_branches_in_100_nm_grains": 61, "lattice_thermal_diffusivity_mm2_per_s": 1.2, "isochoric_heat_capacity_MJ_per_m3_K": 2.53, "heat_carriers": {"median_free_path_nm": 31, "median_speed_km_per_s": 2.6, "median_lifetime_ps": 8.8, "percent_of_heat_capacity_that_carries_half_the_heat": 0.52}, "frequency_below_which_heat_is_carried_cm-1": {"50%": 48, "90%": 173}, "percent_of_heat_by_frequency_cm-1": {"0 to 50": 55, "50 to 100": 25, "100 to 150": 8, "150 to 200": 5, "200 to 250": 2, "250 to 300": 1, "over 300": 5}, "percent_of_heat_by_branch": {"1": 20, "2": 31, "3": 21, "4": 2, "5": 2, "6": 1, "7 to 66": 22}, "modes_that_carry_the_most_heat": [{"branch": 2, "at": "q = (0, 0, 1/5)", "equivalent_wavevectors": 2, "frequency_cm-1": 24, "speed_km_per_s": 2.6, "lifetime_ps": 83, "percent_of_heat": 5.3}, {"branch": 3, "at": "q = (1/5, 0, 0)", "equivalent_wavevectors": 2, "frequency_cm-1": 48, "speed_km_per_s": 5.1, "lifetime_ps": 19, "percent_of_heat": 4.9}, {"branch": 2, "at": "q = (0, 1/5, 0)", "equivalent_wavevectors": 2, "frequency_cm-1": 20, "speed_km_per_s": 3.1, "lifetime_ps": 70, "percent_of_heat": 4.0}, {"branch": 1, "at": "q = (1/5, 0, 0)", "equivalent_wavevectors": 2, "frequency_cm-1": 23, "speed_km_per_s": 2.6, "lifetime_ps": 63, "percent_of_heat": 4.0}, {"branch": 2, "at": "q = (0, 1/5, 1/5)", "equivalent_wavevectors": 4, "frequency_cm-1": 31, "speed_km_per_s": 2.7, "lifetime_ps": 35, "percent_of_heat": 3.9}, {"branch": 3, "at": "q = (0, 1/5, 0)", "equivalent_wavevectors": 2, "frequency_cm-1": 37, "speed_km_per_s": 5.6, "lifetime_ps": 15, "percent_of_heat": 2.8}, {"branch": 2, "at": "q = (1/5, 1/5, 1/5)", "equivalent_wavevectors": 8, "frequency_cm-1": 40, "speed_km_per_s": 2.6, "lifetime_ps": 15, "percent_of_heat": 2.8}, {"branch": 1, "at": "q = (0, 1/5, 0)", "equivalent_wavevectors": 2, "frequency_cm-1": 20, "speed_km_per_s": 3.1, "lifetime_ps": 48, "percent_of_heat": 2.8}], "heat_capacity_weighted_anharmonic_linewidth_percent_of_frequency": 3.5, "cubic_forces_at_classical_thermal_displacements_percent_of_harmonic": 16, "four_phonon_percent_of_heat_carrying_phonons_scattering": 12, "tunnelling_percent_of_conductivity": 18}, "structure": {"cell": {"a": 7.385, "b": 10.467, "c": 7.446}, "sites": [["Tb", "4c", 0.247, 0, 0], ["Tb", "4d", 0, 0.222, 0.3356], ["Tb", "4e", 0.5, 0.2264, 0.749], ["Re", "4c", 0.2517, 0, 0.5435], ["O", "2a", 0, 0, 0.4537], ["O", "2b", 0.5, 0, 0.6489], ["O", "4d", 0, 0.1349, 0.0639], ["O", "4e", 0.5, 0.1323, 0.0239], ["O", "8f", 0.2119, 0.1259, 0.7421], ["O", "8f", 0.2925, 0.135, 0.3796]], "relaxed_in": "r²SCAN", "starting_structure": "a measured one from the Crystallography Open Database"}, "ground_state": {"method": "r²SCAN", "program": "our DFT code", "energy_above_hull_meV_per_atom": 32, "magnetic_order_without_4f_moments": "antiferromagnetic"}, "notes_on_the_results": {"notes": ["The forces are those of the antiferromagnetic state that was calculated, at 0 K. Its spins then have less symmetry than the crystal, so the fit averages the force constants over their domains, and misses the harmonic forces by 1.5%. Heat that the spins carry is left out, and so is their scattering of phonons. That scattering would lower the lattice's part, above all where the spins are disordered. In our test at 300 K, MnF₂, MnO and MnTe, and NiO and Fe₂O₃ with a U, came out at 0.7 to 1.4 times their measured conductivities, but Cr₂O₃ at 3.4 times.", "The conductivity would be 13% higher without four-phonon scattering, and unchanged in the relaxation-time approximation.", "Our own correction for the longest sound waves, which phono3py's mesh samples poorly, gives 15% of the conductivity.", "The grains' walls are taken to scatter every phonon. The conductivity in grains includes 0.56 W/(m K) of tunnelling, which was calculated again with the walls' scattering added to the modes' widths. The values by axis within one grain include tunnelling.", "Tunnelling isn't calculated again for the mean values without four-phonon scattering and with one isotope of each element, but is held at 0.56 W/(m K).", "By the fitted force constants, the lowest optical mode at Γ is 77 cm⁻¹, with 66% of its kinetic energy on Tb (28% on Tb3 and 24% on Tb1), 21% on Re and 13% on O; and the lowest mode of the waves that double the cell, at q = (0, 1/2, 1/2), is 31 cm⁻¹, moving the atoms mostly along c, with 58% of its kinetic energy on Tb (57% on Tb1), 24% on O (15% on O6) and 18% on Re. Under 40 cm⁻¹ the fit can be off by tens of cm⁻¹, and can hide a weak instability. A mode can be low because its atoms are heavy, so these shares needn't show which atom is held most loosely.", "A separate calculation of its harmonic spectrum, by frozen waves, found no imaginary mode at its own wavevectors.", "The remaining notes are on the crystal's structure and ground state.", "The crystal's relaxation began in space group Cmcm with 22 atoms in the primitive cell, and didn't keep that symmetry.", "Against the structure on which the magnetic orders were first compared, the lowest one's relaxation strains the crystal by up to 2.5% and shifts atoms by up to 0.34 Å.", "Without a U, the gap in r²SCAN of a compound with moments on an open d shell can be several times too narrow.", "The ground state leaves out spin–orbit coupling, which is strong on Re, and can change or remove the moments, and with them the order and any gap."]}, "run_times": {"this_property": ["Drawing of randomly displaced supercells: 4 s on 4 vCPUs (Intel Xeon).", "Our DFT code, r²SCAN single point, 38 runs (spin-polarised): from 2.7 min (132 atoms, 18 k-points) to 18 min (220 atoms, 12 k-points) on 16 vCPUs (AMD EPYC), summing to 4.5 h.", "Our DFT code, r²SCAN single point, 2 runs (220 atoms, 32 k-points, spin-polarised): 13 to 14 min each on 32 vCPUs.", "Our DFT code, PBEsol+U single point, 4 runs (44 atoms, spin-polarised): from 29 s (24 k-points) to 91 s (96 k-points) on 16 vCPUs (AMD EPYC), summing to 3.5 min.", "Our DFT code, PBEsol+U search for the lowest filling of the orbitals (44 atoms, 9 k-points, spin-polarised, light settings): 3.1 min on 16 vCPUs (AMD EPYC).", "Our DFT code, PBEsol+U relaxation (44 atoms, 36 k-points, spin-polarised, 8 steps): 4.2 min on 16 vCPUs (AMD EPYC).", "Our DFT code, PBEsol+U single point with band energies, 3 runs (44 atoms, 75 k-points, spin-polarised): from 66 s (bands at 10 k-points) to 6.8 min (bands at 97 k-points) on 16 vCPUs (AMD EPYC), summing to 9.7 min.", "Our DFT code, PBEsol+U DFPT permittivity and Born charges with their ground state (44 atoms, 45 k-points, 96-point k-mesh for the field's response in a reduced basis, spin-polarised): 11 min on 32 vCPUs (AMD EPYC).", "phono3py and FourPhonon, phonon Boltzmann transport with three-phonon scattering and randomly sampled four-phonon processes, after a fit of force constants to given forces (22 atoms, 250 three-phonon q-points): 6.0 min on 16 vCPUs (AMD EPYC).", "Together these used 100 vCPU-hours."]}}